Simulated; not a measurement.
{"formula": "Li2PbO3", "space_group": "C2/c", "property": "Bader charges", "method": {"name": "r²SCAN, with Bader's analysis of the density", "program": "our DFT code", "known_error": "In our tests on over 100 crystals, our DFT code's and VASP's mean charges of an element differed by 0.01 e in the median, and by about 0.3 e at most, in perchlorates, where our DFT code's match a calculation with all the electrons."}, "notes": ["Sites are numbered by element in the order of the structure's list, and are given only where an element's atoms differ by 0.05 e or more.", "A Bader charge is not an oxidation state: in a salt it's usually smaller, and in an alloy it also counts how the atoms share the space.", "Our own script averages the atoms' charges, and gives any maximum of the density on a bond between two like atoms of a non-metal or metalloid to those atoms.", "The values leave out spin–orbit coupling.", "The remaining notes are on the crystal's structure and ground state.", "The gap in r²SCAN is typically 20 to 30% too narrow, by our tests."], "caution": "The crystal's structure or ground state is in some doubt; see the notes after the results.", "values": {"mean_charges_e": {"Li": 0.91, "Pb": 2.09, "O": -1.3}, "charges_of_unlike_sites_e": {"O1": -1.34, "O2": -1.28}, "mean_basin_volumes_Å3": {"Li": 3.2, "Pb": 13.3, "O": 14.8}}, "structure": {"cell": {"a": 5.398, "b": 9.28, "c": 5.464, "beta": 110.57}, "sites": [["Li", "4e", 0, 0.2425, 0.25], ["Li", "4e", 0, 0.9194, 0.25], ["Pb", "4e", 0, 0.5895, 0.25], ["O", "4c", 0.25, 0.25, 0], ["O", "8f", 0.2427, 0.4205, 0.5098]], "relaxed_in": "r²SCAN", "starting_structure": "a calculated one from the Materials Project"}, "ground_state": {"method": "r²SCAN", "program": "our DFT code", "energy_above_hull_meV_per_atom": 0, "magnetic_order": "none"}, "notes_on_the_results": {"notes": ["The remaining notes are on the crystal's structure and ground state.", "Learned potentials relaxed some other structures of this formula and put them higher, and DFT didn't calculate them, so one may still be lower."]}, "run_times": {"this_property": ["Our DFT code, r²SCAN single point with Bader charges (12 atoms, 288 k-points): 11 s on 4 vCPUs (AMD EPYC)."]}}